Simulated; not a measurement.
{"material": "amorphous Ga₂Si₂O₇ on Si", "family": "amorphous insulators on silicon, germanium and other cubic channels", "design": {"channel": "Si", "host": "Ga", "guest": "Si", "share": 0.5, "nitrogen": 0}, "what": "one periodic stack of amorphous Ga₂Si₂O₇ and Si(001), with two interfaces", "formula": "Ga24O100Si112", "method": "A stack is periodic, with two abrupt interfaces on Si(001), and has no native oxide, interlayer, hydrogen or fixed charge. The insulator has just enough extra anions to take the electrons of the faces' cut bonds. The insulator was melted and quenched between the faces by the learned potential PET-MAD, with every mass set to 25 u, under restraints that keep the channel whole, its back bonds free of anions, the anions apart and the film unpolarised. Then r²SCAN relaxed it for up to about eight steps at one k-point, with the channel's inner planes held, and lined up the two sides by the potentials at their atoms. The insulator's edges are medians over 6 cells of the glass alone, which PET-MAD quenched and r²SCAN relaxed. They are from PBE0 with 1/ε∞ of exact exchange, in one snapshot of PET-MAD's zero-point and 300 K vibrations. The channel's edges are HSE06's at r²SCAN's lattice, with the valence edge raised as spin–orbit coupling raises r²SCAN's. The code is our DFT code, but for the channel's lattice and spin–orbit shift and the glass's ε∞, which are VASP's.", "check_against_measurements": {"summary": "This method failed its check, against internal photoemission from one group on 12 channels and photoemission from seven groups on silicon. Between channels, a change in the insulator's conduction edge over the channel's valence edge was 0.68 eV off (root mean square), where 0.5 was allowed and predicting no change gives 0.70. A change of insulator was 0.69 eV off for electrons, against 0.64, and 0.87 for holes, against 0.92. Without silica, both were about twice as far off as predicting no change. Against internal photoemission, the conduction edges of insulators other than silica lay 0.5 eV too low on silicon, on average, and 0.5 eV too high on germanium. Barriers for holes were 0.7 eV too high on average, and Al₂O₃'s and HfO₂'s on silicon 0.9 to 2.3 eV too high. Nine of the alloy channels weren't compared, SiGe among them. The channel's gap, which the barrier for electrons subtracts, is unchecked, as are the density, the permittivity and the bonds.", "properties": {}}, "caveats": ["The potential feels no long-range field, and it sets where the ions near the interface end up, and so the interface's dipole. Melting eight pairs again in r²SCAN moved their mean barriers by up to 0.7 eV, and the standard errors leave that out.", "A stack has a gap if r²SCAN gives it over 0.3 eV at its one k-point. The others are averaged in, and the mean is unsound if they are the majority.", "By our own rule, a cell is partly crystallised if its cations' strongest Bragg peak is over half a perfect crystal's. Glassy ones have 0.15 to 0.4 of it, and some lie between.", "The hybrid's gaps of these glasses can miss those of real films by about 2 eV either way. Silica's is 9.9 eV against a measured 8.9 (Afanas'ev and Stesmans, 2000)."], "against_photoemission": "This very pair wasn't compared. In the check's Si₀.₆Hf₀.₄O₂ on Si, the insulator's conduction edge over the channel's valence edge is 0.28 eV above one group's measured value, and the barrier for holes is 1.22 eV above one group's measured value. In the check's SiO₂ on Si, the insulator's conduction edge over the channel's valence edge is 0.11 eV below the median of 3 series of measurements (whose values span 0.2 eV), and the barrier for holes is 1.13 eV above the median of 5 series of measurements (whose values span 0.5 eV). This design may miss by another amount.", "this_stack": {"electron_barrier_ev": 1.584, "hole_barrier_ev": 4.137, "r2scan_gap_at_one_k_point_ev": 0.586}, "mean_of_all_stacks": {"electron_barrier_ev": null, "hole_barrier_ev": null, "percent_with_a_gap": 40.0}, "partly_crystallised": false, "strongest_bragg_peak_of_the_cations": 0.156, "mean_atom_of_the_channel_faces": {"bonds_to_insulator_anions": 2.062, "bonds_to_insulator_cations": 0.0, "bonds_along_the_face": 0.0, "share_with_under_four_bonds": 0.0}, "largest_force_left_ev_angstrom": 0.111, "quench_ps": 13.8, "structure_from_learned_potential": {"lattice_angstrom": [[10.88, 0.0, 0.0], [0.0, 10.88, 0.0], [0.0, 0.0, 33.15]], "sites_fractional": [["Si", 0.9686, 0.9872, 0.4146], ["Si", 0.2828, 0.2641, 0.4095], ["Si", 0.0077, 0.4697, 0.4207], ["Si", 0.2682, 0.7773, 0.4091], ["Si", 0.4936, 0.9852, 0.4107], ["Si", 0.6922, 0.2228, 0.4114], ["Si", 0.472, 0.4885, 0.41], ["Si", 0.7818, 0.7613, 0.4149], ["Si", 0.1297, 0.3686, 0.3715], ["Si", 0.3759, 0.1158, 0.3684], ["Si", 0.1126, 0.8776, 0.3717], ["Si", 0.3648, 0.6255, 0.3681], ["Si", 0.6142, 0.3776, 0.3686], ["Si", 0.8589, 0.1267, 0.3727], ["Si", 0.6302, 0.8638, 0.372], ["Si", 0.8784, 0.6056, 0.3749], ["Si", 0.9952, 0.2464, 0.3311], ["Si", 0.2421, 0.997, 0.329], ["Si", 0.9964, 0.7416, 0.3309], ["Si", 0.245, 0.4972, 0.328], ["Si", 0.4955, 0.2476, 0.3277], ["Si", 0.7469, 0.9963, 0.3294], ["Si", 0.5004, 0.7465, 0.3293], ["Si", 0.7484, 0.4984, 0.3296], ["Si", 0.125, 0.125, 0.2872], ["Si", 0.375, 0.375, 0.2872], ["Si", 0.125, 0.625, 0.2872], ["Si", 0.375, 0.875, 0.2872], ["Si", 0.625, 0.125, 0.2872], ["Si", 0.875, 0.375, 0.2872], ["Si", 0.625, 0.625, 0.2872], ["Si", 0.875, 0.875, 0.2872], ["Si", 0.0, 0.0, 0.2461], ["Si", 0.25, 0.25, 0.2461], ["Si", 0.0, 0.5, 0.2461], ["Si", 0.25, 0.75, 0.2461], ["Si", 0.5, 0.0, 0.2461], ["Si", 0.75, 0.25, 0.2461], ["Si", 0.5, 0.5, 0.2461], ["Si", 0.75, 0.75, 0.2461], ["Si", 0.125, 0.375, 0.2051], ["Si", 0.375, 0.125, 0.2051], ["Si", 0.125, 0.875, 0.2051], ["Si", 0.375, 0.625, 0.2051], ["Si", 0.625, 0.375, 0.2051], ["Si", 0.875, 0.125, 0.2051], ["Si", 0.625, 0.875, 0.2051], ["Si", 0.875, 0.625, 0.2051], ["Si", 0.0, 0.25, 0.1641], ["Si", 0.25, 0.0, 0.1641], ["Si", 0.0, 0.75, 0.1641], ["Si", 0.25, 0.5, 0.1641], ["Si", 0.5, 0.25, 0.1641], ["Si", 0.75, 0.0, 0.1641], ["Si", 0.5, 0.75, 0.1641], ["Si", 0.75, 0.5, 0.1641], ["Si", 0.125, 0.125, 0.1231], ["Si", 0.375, 0.375, 0.1231], ["Si", 0.125, 0.625, 0.1231], ["Si", 0.375, 0.875, 0.1231], ["Si", 0.625, 0.125, 0.1231], ["Si", 0.875, 0.375, 0.1231], ["Si", 0.625, 0.625, 0.1231], ["Si", 0.875, 0.875, 0.1231], ["Si", 0.999, 0.0025, 0.0817], ["Si", 0.2505, 0.2505, 0.0812], ["Si", 0.0004, 0.499, 0.0829], ["Si", 0.2483, 0.754, 0.0847], ["Si", 0.5057, 0.9989, 0.0821], ["Si", 0.7425, 0.2568, 0.0821], ["Si", 0.5007, 0.4991, 0.0812], ["Si", 0.7511, 0.7503, 0.0812], ["Si", 0.1261, 0.3787, 0.0408], ["Si", 0.3877, 0.1328, 0.0421], ["Si", 0.1304, 0.8785, 0.0426], ["Si", 0.3749, 0.633, 0.0451], ["Si", 0.6185, 0.3766, 0.0365], ["Si", 0.873, 0.1348, 0.0436], ["Si", 0.6312, 0.8758, 0.039], ["Si", 0.8767, 0.6233, 0.0415], ["Si", 0.9713, 0.2813, 0.0024], ["Si", 0.2827, 0.9866, 0.0061], ["Si", 0.0303, 0.7258, 0.005], ["Si", 0.24, 0.5251, 0.0041], ["Si", 0.5195, 0.2278, 0.9919], ["Si", 0.7372, 0.0292, 0.0016], ["Si", 0.4772, 0.7707, 0.0022], ["Si", 0.7648, 0.4882, 0.9989], ["O", 0.6608, 0.6567, 0.675], ["Ga", 0.7816, 0.6636, 0.8079], ["Ga", 0.1928, 0.6953, 0.8707], ["O", 0.2411, 0.0728, 0.9684], ["Ga", 0.8313, 0.3506, 0.4858], ["Si", 0.6155, 0.6337, 0.9305], ["Ga", 0.414, 0.9573, 0.8528], ["O", 0.1017, 0.6868, 0.5211], ["O", 0.5454, 0.1035, 0.6836], ["O", 0.4438, 0.3625, 0.5108], ["O", 0.8688, 0.3841, 0.9882], ["O", 0.2748, 0.8354, 0.8573], ["Si", 0.9978, 0.2464, 0.6295], ["O", 0.5779, 0.2758, 0.6267], ["O", 0.7449, 0.7923, 0.5949], ["O", 0.4983, 0.5591, 0.4516], ["Ga", 0.3257, 0.2496, 0.5096], ["Ga", 0.4222, 0.0041, 0.6203], ["Si", 0.659, 0.6243, 0.7218], ["O", 0.4377, 0.3258, 0.6899], ["O", 0.6723, 0.5669, 0.8349], ["Si", 0.5561, 0.4956, 0.8498], ["Ga", 0.4611, 0.8092, 0.7474], ["Si", 0.0041, 0.2526, 0.7235], ["O", 0.8696, 0.2083, 0.5151], ["O", 0.692, 0.7321, 0.9052], ["Ga", 0.4844, 0.1635, 0.5741], ["Ga", 0.3934, 0.5751, 0.7743], ["Ga", 0.6271, 0.7544, 0.6313], ["Si", 0.0312, 0.9869, 0.7508], ["O", 0.4875, 0.7154, 0.5978], ["O", 0.9795, 0.3475, 0.4527], ["O", 0.5725, 0.9312, 0.7621], ["O", 0.7011, 0.4916, 0.738], ["O", 0.8365, 0.7524, 0.5232], ["O", 0.7141, 0.2981, 0.4524], ["Ga", 0.4269, 0.0509, 0.7581], ["O", 0.2407, 0.5114, 0.4871], ["O", 0.5383, 0.9031, 0.5361], ["O", 0.8953, 0.9323, 0.7531], ["O", 0.5146, 0.6459, 0.7379], ["O", 0.3283, 0.4682, 0.97], ["Ga", 0.2285, 0.8401, 0.8026], ["Si", 0.0138, 0.2121, 0.9133], ["O", 0.5184, 0.6985, 0.961], ["O", 0.1522, 0.2291, 0.5225], ["O", 0.0476, 0.5847, 0.449], ["O", 0.7102, 0.9736, 0.8889], ["O", 0.6719, 0.1754, 0.5614], ["Si", 0.0612, 0.5654, 0.7996], ["O", 0.5288, 0.8413, 0.8609], ["O", 0.6954, 0.2817, 0.7812], ["O", 0.3744, 0.8784, 0.4059], ["Si", 0.3516, 0.6566, 0.5823], ["Si", 0.2557, 0.0004, 0.6974], ["Ga", 0.4401, 0.2034, 0.8936], ["O", 0.6371, 0.6207, 0.5246], ["O", 0.2374, 0.2184, 0.4545], ["O", 0.0868, 0.567, 0.751], ["O", 0.8344, 0.5083, 0.5014], ["O", 0.9185, 0.5764, 0.8082], ["O", 0.7051, 0.5464, 0.9574], ["O", 0.1623, 0.8918, 0.929], ["O", 0.1383, 0.6825, 0.8176], ["Si", 0.6494, 0.0044, 0.6652], ["Ga", 0.5421, 0.7415, 0.5414], ["Ga", 0.1696, 0.2151, 0.5782], ["O", 0.3558, 0.9711, 0.8006], ["Si", 0.7407, 0.3464, 0.7401], ["O", 0.3064, 0.4584, 0.7457], ["O", 0.1333, 0.3338, 0.7267], ["O", 0.6801, 0.0545, 0.4952], ["O", 0.8081, 0.9959, 0.9605], ["Ga", 0.1646, 0.5029, 0.6243], ["O", 0.7602, 0.8123, 0.8315], ["O", 0.0581, 0.5962, 0.5961], ["O", 0.7347, 0.7169, 0.7534], ["O", 0.2303, 0.7381, 0.4552], ["O", 0.488, 0.9573, 0.4597], ["O", 0.0401, 0.3441, 0.895], ["O", 0.5668, 0.3489, 0.8568], ["Si", 0.8324, 0.0138, 0.9123], ["O", 0.9698, 0.7926, 0.9664], ["O", 0.351, 0.0443, 0.8996], ["O", 0.7173, 0.9109, 0.6938], ["O", 0.1341, 0.6248, 0.9902], ["O", 0.0221, 0.2152, 0.9625], ["O", 0.682, 0.2888, 0.6993], ["O", 0.1149, 0.3408, 0.6183], ["Ga", 0.0706, 0.205, 0.4741], ["O", 0.5509, 0.9071, 0.643], ["Ga", 0.7395, 0.8916, 0.7468], ["O", 0.0507, 0.7007, 0.8986], ["O", 0.5107, 0.1208, 0.8505], ["O", 0.2826, 0.0091, 0.6502], ["Si", 0.6726, 0.8397, 0.8695], ["O", 0.0479, 0.1312, 0.6031], ["O", 0.2928, 0.1251, 0.7244], ["O", 0.9928, 0.2134, 0.6771], ["O", 0.0202, 0.0592, 0.4539], ["O", 0.0191, 0.1372, 0.7528], ["O", 0.8704, 0.3079, 0.6156], ["O", 0.5957, 0.1119, 0.4165], ["Ga", 0.1704, 0.4037, 0.8677], ["O", 0.32, 0.3263, 0.8879], ["Si", 0.2176, 0.0281, 0.9221], ["Si", 0.1682, 0.481, 0.7227], ["O", 0.1759, 0.5298, 0.6785], ["Si", 0.7653, 0.6393, 0.501], ["O", 0.7442, 0.0751, 0.6376], ["O", 0.9401, 0.9199, 0.9004], ["O", 0.449, 0.1162, 0.5188], ["O", 0.2477, 0.5471, 0.8894], ["O", 0.1041, 0.936, 0.7889], ["Si", 0.1571, 0.6295, 0.4799], ["O", 0.6261, 0.1226, 0.9898], ["O", 0.8898, 0.338, 0.7374], ["O", 0.8329, 0.9858, 0.5521], ["Ga", 0.5671, 0.2401, 0.8134], ["O", 0.9917, 0.8207, 0.5778], ["O", 0.3948, 0.6482, 0.5343], ["O", 0.877, 0.8732, 0.4278], ["O", 0.1214, 0.1168, 0.8998], ["O", 0.5249, 0.542, 0.9004], ["O", 0.3813, 0.3716, 0.4204], ["O", 0.447, 0.2169, 0.7729], ["O", 0.3317, 0.2424, 0.5721], ["Si", 0.7707, 0.1038, 0.53], ["Ga", 0.4076, 0.515, 0.4961], ["Si", 0.5392, 0.0075, 0.5011], ["O", 0.3183, 0.5315, 0.6042], ["O", 0.8792, 0.1526, 0.9028], ["Si", 0.0938, 0.7142, 0.5695], ["O", 0.3791, 0.8792, 0.9905], ["O", 0.7387, 0.6915, 0.4555], ["O", 0.4826, 0.2592, 0.9455], ["Si", 0.8493, 0.8391, 0.5631], ["O", 0.3359, 0.7329, 0.775], ["O", 0.3668, 0.9167, 0.7181], ["O", 0.118, 0.9595, 0.7099], ["Ga", 0.3679, 0.4649, 0.9176], ["Si", 0.5568, 0.2548, 0.6748], ["O", 0.2367, 0.7543, 0.5839], ["Ga", 0.733, 0.2209, 0.6114], ["O", 0.1249, 0.4419, 0.8175], ["Si", 0.0289, 0.824, 0.9224], ["Ga", 0.3432, 0.288, 0.7325], ["O", 0.4349, 0.5195, 0.823]]}, "structure_after_r2scan": {"lattice_angstrom": [[10.88, 0.0, 0.0], [0.0, 10.88, 0.0], [0.0, 0.0, 33.15]], "sites_fractional": [["Si", 0.9737, 0.9886, 0.4132], ["Si", 0.2878, 0.2641, 0.4081], ["Si", 0.0124, 0.4683, 0.4208], ["Si", 0.2751, 0.7797, 0.4082], ["Si", 0.4984, 0.9893, 0.41], ["Si", 0.7005, 0.2223, 0.4091], ["Si", 0.4781, 0.4882, 0.4086], ["Si", 0.7869, 0.7616, 0.414], ["Si", 0.1319, 0.3686, 0.371], ["Si", 0.378, 0.1179, 0.3665], ["Si", 0.1171, 0.8783, 0.3706], ["Si", 0.3699, 0.6263, 0.3672], ["Si", 0.62, 0.3787, 0.367], ["Si", 0.8651, 0.1264, 0.3706], ["Si", 0.6343, 0.8633, 0.3715], ["Si", 0.8824, 0.6051, 0.3745], ["Si", 0.9979, 0.2482, 0.3303], ["Si", 0.2445, 0.9977, 0.3284], ["Si", 0.9985, 0.7424, 0.3309], ["Si", 0.2472, 0.4985, 0.3283], ["Si", 0.4983, 0.2497, 0.3273], ["Si", 0.7481, 0.9966, 0.3292], ["Si", 0.5029, 0.7488, 0.3289], ["Si", 0.7519, 0.5007, 0.329], ["Si", 0.125, 0.125, 0.2872], ["Si", 0.375, 0.375, 0.2872], ["Si", 0.125, 0.625, 0.2872], ["Si", 0.375, 0.875, 0.2872], ["Si", 0.625, 0.125, 0.2872], ["Si", 0.875, 0.375, 0.2872], ["Si", 0.625, 0.625, 0.2872], ["Si", 0.875, 0.875, 0.2872], ["Si", 0.0, 0.0, 0.2461], ["Si", 0.25, 0.25, 0.2461], ["Si", 0.0, 0.5, 0.2461], ["Si", 0.25, 0.75, 0.2461], ["Si", 0.5, 0.0, 0.2461], ["Si", 0.75, 0.25, 0.2461], ["Si", 0.5, 0.5, 0.2461], ["Si", 0.75, 0.75, 0.2461], ["Si", 0.125, 0.375, 0.2051], ["Si", 0.375, 0.125, 0.2051], ["Si", 0.125, 0.875, 0.2051], ["Si", 0.375, 0.625, 0.2051], ["Si", 0.625, 0.375, 0.2051], ["Si", 0.875, 0.125, 0.2051], ["Si", 0.625, 0.875, 0.2051], ["Si", 0.875, 0.625, 0.2051], ["Si", 0.0, 0.25, 0.1641], ["Si", 0.25, 0.0, 0.1641], ["Si", 0.0, 0.75, 0.1641], ["Si", 0.25, 0.5, 0.1641], ["Si", 0.5, 0.25, 0.1641], ["Si", 0.75, 0.0, 0.1641], ["Si", 0.5, 0.75, 0.1641], ["Si", 0.75, 0.5, 0.1641], ["Si", 0.125, 0.125, 0.1231], ["Si", 0.375, 0.375, 0.1231], ["Si", 0.125, 0.625, 0.1231], ["Si", 0.375, 0.875, 0.1231], ["Si", 0.625, 0.125, 0.1231], ["Si", 0.875, 0.375, 0.1231], ["Si", 0.625, 0.625, 0.1231], ["Si", 0.875, 0.875, 0.1231], ["Si", 0.9978, 0.0033, 0.0813], ["Si", 0.2494, 0.251, 0.0809], ["Si", 0.9995, 0.4987, 0.0826], ["Si", 0.2485, 0.7537, 0.0844], ["Si", 0.5044, 0.9999, 0.0819], ["Si", 0.7429, 0.2557, 0.0813], ["Si", 0.5001, 0.4999, 0.0809], ["Si", 0.7501, 0.7508, 0.0809], ["Si", 0.1235, 0.3776, 0.0398], ["Si", 0.385, 0.1318, 0.0414], ["Si", 0.1276, 0.8766, 0.0424], ["Si", 0.3749, 0.6334, 0.0441], ["Si", 0.6175, 0.3769, 0.0358], ["Si", 0.8716, 0.1336, 0.0414], ["Si", 0.6287, 0.8765, 0.0383], ["Si", 0.8748, 0.6226, 0.0411], ["Si", 0.9683, 0.2828, 0.0006], ["Si", 0.28, 0.9829, 0.0063], ["Si", 0.0292, 0.7231, 0.0048], ["Si", 0.2377, 0.5259, 0.0042], ["Si", 0.5175, 0.228, 0.9921], ["Si", 0.7317, 0.0293, 0.0001], ["Si", 0.4754, 0.7723, 0.0009], ["Si", 0.764, 0.4882, 0.9981], ["O", 0.6631, 0.6465, 0.6752], ["Ga", 0.7824, 0.6497, 0.8082], ["Ga", 0.1912, 0.684, 0.8734], ["O", 0.2306, 0.0672, 0.9688], ["Ga", 0.8376, 0.3426, 0.4865], ["Si", 0.6137, 0.6331, 0.9295], ["Ga", 0.406, 0.9479, 0.8553], ["O", 0.1108, 0.6834, 0.5194], ["O", 0.5296, 0.0892, 0.6817], ["O", 0.4506, 0.3558, 0.5086], ["O", 0.8668, 0.3852, 0.9851], ["O", 0.2746, 0.8223, 0.8593], ["Si", 0.0027, 0.2323, 0.6308], ["O", 0.5777, 0.2599, 0.6276], ["O", 0.7468, 0.7819, 0.5939], ["O", 0.5055, 0.5556, 0.4505], ["Ga", 0.3356, 0.2417, 0.5123], ["Ga", 0.4217, 0.0038, 0.6296], ["Si", 0.6583, 0.6173, 0.7226], ["O", 0.4239, 0.3099, 0.6882], ["O", 0.668, 0.559, 0.8334], ["Si", 0.5517, 0.4917, 0.8504], ["Ga", 0.4617, 0.8079, 0.7514], ["Si", 0.0037, 0.2447, 0.7246], ["O", 0.8651, 0.204, 0.5176], ["O", 0.6909, 0.7243, 0.9008], ["Ga", 0.4835, 0.1485, 0.579], ["Ga", 0.3889, 0.5733, 0.7748], ["Ga", 0.6305, 0.7426, 0.6314], ["Si", 0.0242, 0.9819, 0.7554], ["O", 0.4941, 0.7018, 0.5973], ["O", 0.9883, 0.3457, 0.453], ["O", 0.5636, 0.9285, 0.7719], ["O", 0.6923, 0.4796, 0.7366], ["O", 0.843, 0.7437, 0.5226], ["O", 0.7267, 0.2952, 0.4499], ["Ga", 0.4161, 0.0478, 0.7644], ["O", 0.2489, 0.5096, 0.4825], ["O", 0.5399, 0.8885, 0.5328], ["O", 0.8847, 0.9373, 0.7541], ["O", 0.5147, 0.6461, 0.739], ["O", 0.3257, 0.4676, 0.9699], ["Ga", 0.2199, 0.8324, 0.8057], ["Si", 0.0086, 0.2054, 0.9113], ["O", 0.519, 0.7057, 0.9585], ["O", 0.1601, 0.2223, 0.5218], ["O", 0.0546, 0.5872, 0.4469], ["O", 0.7081, 0.9673, 0.8849], ["O", 0.6739, 0.1514, 0.5661], ["Si", 0.0633, 0.5577, 0.8], ["O", 0.5248, 0.8342, 0.8581], ["O", 0.6924, 0.2733, 0.7823], ["O", 0.3813, 0.8806, 0.4041], ["Si", 0.3571, 0.6448, 0.5821], ["Si", 0.25, 0.9945, 0.7029], ["Ga", 0.4334, 0.1929, 0.8953], ["O", 0.6434, 0.6106, 0.5229], ["O", 0.2478, 0.2156, 0.453], ["O", 0.0879, 0.567, 0.7512], ["O", 0.8416, 0.5042, 0.497], ["O", 0.9195, 0.5638, 0.8082], ["O", 0.7034, 0.548, 0.9567], ["O", 0.1555, 0.8837, 0.9281], ["O", 0.1374, 0.6736, 0.8194], ["Si", 0.6428, 0.9875, 0.6715], ["Ga", 0.5501, 0.7293, 0.5421], ["Ga", 0.1711, 0.2099, 0.5778], ["O", 0.336, 0.9722, 0.8051], ["Si", 0.7338, 0.3351, 0.7405], ["O", 0.307, 0.4569, 0.7439], ["O", 0.1278, 0.3327, 0.7283], ["O", 0.6814, 0.0505, 0.496], ["O", 0.7972, 0.987, 0.9585], ["Ga", 0.1667, 0.4939, 0.624], ["O", 0.7505, 0.8077, 0.8258], ["O", 0.0646, 0.5825, 0.5925], ["O", 0.7393, 0.7036, 0.7541], ["O", 0.2373, 0.7403, 0.4539], ["O", 0.4851, 0.972, 0.4588], ["O", 0.0337, 0.3321, 0.889], ["O", 0.5633, 0.3456, 0.8574], ["Si", 0.827, 0.0054, 0.911], ["O", 0.9636, 0.7863, 0.966], ["O", 0.3453, 0.0358, 0.9013], ["O", 0.6874, 0.8994, 0.7057], ["O", 0.1335, 0.6251, 0.9881], ["O", 0.0194, 0.219, 0.96], ["O", 0.6685, 0.2712, 0.7015], ["O", 0.1134, 0.3324, 0.6173], ["Ga", 0.085, 0.2044, 0.4721], ["O", 0.5541, 0.8928, 0.6444], ["Ga", 0.732, 0.8821, 0.7589], ["O", 0.0443, 0.692, 0.898], ["O", 0.5033, 0.1155, 0.8511], ["O", 0.2757, 0.9951, 0.6553], ["Si", 0.6684, 0.8339, 0.8665], ["O", 0.0532, 0.1207, 0.6027], ["O", 0.2812, 0.1223, 0.7283], ["O", 0.0065, 0.1992, 0.6784], ["O", 0.0253, 0.0621, 0.4519], ["O", 0.0197, 0.1331, 0.7554], ["O", 0.8702, 0.2861, 0.6188], ["O", 0.6034, 0.1114, 0.4126], ["Ga", 0.1709, 0.3933, 0.8666], ["O", 0.317, 0.3162, 0.8871], ["Si", 0.2097, 0.0208, 0.923], ["Si", 0.1659, 0.4781, 0.7228], ["O", 0.1696, 0.5231, 0.6779], ["Si", 0.7708, 0.6337, 0.4993], ["O", 0.7463, 0.0563, 0.6464], ["O", 0.9326, 0.909, 0.899], ["O", 0.4528, 0.107, 0.5228], ["O", 0.2469, 0.5346, 0.8895], ["O", 0.0892, 0.9244, 0.794], ["Si", 0.1654, 0.6291, 0.4779], ["O", 0.6237, 0.1236, 0.9855], ["O", 0.882, 0.3254, 0.7342], ["O", 0.8386, 0.9745, 0.5514], ["Ga", 0.564, 0.2356, 0.8154], ["O", 0.9973, 0.8094, 0.5773], ["O", 0.4011, 0.6365, 0.5341], ["O", 0.8809, 0.8752, 0.4256], ["O", 0.1161, 0.1079, 0.899], ["O", 0.5221, 0.5394, 0.9], ["O", 0.3881, 0.3704, 0.4165], ["O", 0.4451, 0.2148, 0.7736], ["O", 0.3347, 0.2354, 0.5732], ["Si", 0.7717, 0.0945, 0.532], ["Ga", 0.4139, 0.5087, 0.4947], ["Si", 0.541, 0.0022, 0.5018], ["O", 0.3217, 0.5205, 0.6041], ["O", 0.8748, 0.1437, 0.9016], ["Si", 0.1009, 0.7047, 0.5682], ["O", 0.3758, 0.8788, 0.9879], ["O", 0.7427, 0.6935, 0.4546], ["O", 0.4746, 0.2626, 0.9455], ["Si", 0.8547, 0.8283, 0.5629], ["O", 0.3306, 0.7306, 0.7755], ["O", 0.3692, 0.9198, 0.723], ["O", 0.1148, 0.948, 0.7159], ["Ga", 0.3673, 0.451, 0.9186], ["Si", 0.5466, 0.2417, 0.6754], ["O", 0.2429, 0.7435, 0.5832], ["Ga", 0.7347, 0.1957, 0.6164], ["O", 0.1313, 0.4341, 0.8156], ["Si", 0.022, 0.8154, 0.9221], ["Ga", 0.3379, 0.2832, 0.734], ["O", 0.4315, 0.5141, 0.8227]]}, "definitions": "The barrier for holes is the channel's valence edge less the insulator's, and that for electrons is the insulator's conduction edge less the channel's. By our own rule, the glass's valence edge passes over one filled level for every 20 anions, which in oxides usually puts it 0.2 to 0.7 eV under the highest, and with nitrogen can put it further. Its conduction edge passes over up to as many empty levels that are spread over fewer than ten atoms.", "notes_on_the_results": {"why_null": "Most of this design's stacks have no gap, so charge can cross their interfaces and pin the line-up. The mean barriers are left null, as are those of each stack with no gap."}, "run_times": ["r²SCAN and HSE06 on the channel's crystal in our DFT code (8 atoms): 26 s on 16 vCPUs (Intel Xeon).", "melt, quench and vibrations of the glass with PET-MAD, 6 runs (121 atoms): 2,472 to 2,570 s each on 4 vCPUs (AMD EPYC).", "r²SCAN relaxation of the glass in our DFT code, 6 runs (121 atoms): 271 to 536 s each on 16 vCPUs (AMD EPYC, Intel Xeon).", "levels of the glass in our DFT code, once with HSE06 and twice with dielectric-dependent PBE0, 6 runs (121 atoms): 306 to 722 s each on 16 vCPUs (AMD EPYC).", "melt and quench of the insulator on the channel with PET-MAD, 10 runs (236 atoms): 532 to 1,524 s each on 16 vCPUs (AMD EPYC, Intel Xeon).", "r²SCAN relaxation of the stack in our DFT code, 10 runs (236 atoms): 128 to 621 s each on 16 vCPUs (AMD EPYC, Intel Xeon)."]}